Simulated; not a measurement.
{"material": "amorphous B₅₅Si₂₄N₂₁ at 2.446 g/cm³", "family": "covalent amorphous films", "design": {"base": "B", "second": "N", "second_percent": 21, "third": "Si", "third_percent": 24, "fourth": null, "fourth_percent": 0, "packing": 91}, "nominal_atomic_percent": {"B": 55.0, "N": 21.0, "Si": 24.0}, "method": "One cell of this glass, which learned potentials quenched from the melt and DFT then relaxed. One cell's values scatter about the glass's. Springs hindered gas molecules from forming while it was hot, and where there is Si they also hinder any O from bonding to C or H. The density is an input. So fast a quench leaves far more dangling bonds than a real film has, and the composition may really crystallise or unmix. VASP then calculated the cells in r²SCAN+rVV10 at one k-point, without spin. A cell counts as relaxed if no force is over 0.15 eV/Å. A learned potential proposes how the ions follow a strain or a field, and directions in which it slides are pinned. That can leave one cell's modulus a fifth too high. The moduli are Voigt's averages, an upper bound. Neighbours are counted within 0.4 Å of the sum of their covalent radii but not across four-membered rings, and their means are over the atoms other than hydrogen. The mean bond length averages each kind of bond's median, and leaves out bonds to hydrogen. The formation energy is from the elements' crystals and molecules, whose runs had their own cutoff and k-meshes, with no correction. The electrons' responses are plain r²SCAN's. The spectrum is of independent electrons on a finer mesh, with the empty bands raised by HSE06's shift. The index is at 633 nm, from ε∞ in a finite field, with that spectrum's dispersion. A defect's absorption can pull a cell's index below √ε∞.", "check_against_measurements": {"summary": "Against measurements on deposited films, at their measured densities, this method's mean error, and its root-mean-square error in a change, were: Young's modulus 15% high and 31% (9 cases, and 4 with no value); index 31% high and 76% (10 cases, and 7 with no value); dielectric constant κ 4% low and 23% (13 cases, and 1 with no value). Over amorphous materials of all sorts, they were 1% high and 2% for 50 bond lengths, and 1% high and 13% for 53 coordination numbers. The index did no better than predicting no change. No formation energy or thermal conductivity was compared.", "properties": {"Young's modulus": {"bar": "missed, with an error in a change of 31%, against a bar of 22% and 143% for predicting no change", "least_change_taken_as_resolved": "37%"}, "dielectric constant κ": {"bar": "missed, with an error in a change of 23%, against a bar of 15% and 40% for predicting no change", "least_change_taken_as_resolved": "27%"}, "mean bond length": {"bar": "missed, with an error in a change of 2.7% among films, against a bar of 2% and 22% for predicting no change", "least_change_taken_as_resolved": "4%"}, "mean coordination number": {"bar": "missed, with an error in a change of 13% (15% among films), against a bar of 10% and 69% for predicting no change", "least_change_taken_as_resolved": "17%"}}, "failed": {"refractive index": "an error in a change of 76%, against a bar of 3.5% and 18% for predicting no change"}}, "caution": "Some of these results are doubtful; see the notes after them.", "atoms_in_the_cell": {"B": 55, "N": 21, "Si": 24}, "density_g_per_cm3": 2.446, "youngs_modulus_gpa": 197.403, "mean_coordination": 4.16, "mean_bond_length_angstrom": 1.818, "formation_energy_ev_per_atom": -0.083, "pressure_gpa": -1.882, "bulk_modulus_gpa": 125.68, "shear_modulus_gpa": 79.712, "hse06_gap_between_levels_at_gamma_ev": 0.627, "failures": ["It gave no response to a field. The electrons didn't reach self-consistency."], "structure_from_the_learned_potential": {"cubic_cell_side_angstrom": 10.199, "positions_angstrom": {"B": [[4.334, 1.69, 4.368], [7.161, 5.97, 5.567], [5.619, 6.326, 6.279], [7.801, 7.576, 8.747], [2.22, 0.266, 9.039], [3.126, 9.622, 0.125], [7.366, 4.12, 1.584], [6.296, 8.905, 1.629], [9.86, 8.08, 4.925], [3.904, 7.389, 8.455], [9.538, 0.907, 3.228], [5.271, 7.682, 0.825], [1.207, 1.149, 2.74], [2.119, 6.564, 3.438], [4.259, 5.248, 6.47], [7.416, 8.535, 7.309], [6.851, 8.016, 0.201], [2.73, 9.914, 7.458], [6.286, 9.421, 6.272], [5.755, 4.94, 5.129], [8.445, 6.044, 8.46], [8.011, 0.382, 9.608], [6.992, 0.127, 3.08], [3.292, 5.657, 8.008], [2.239, 4.721, 9.038], [3.613, 8.57, 7.21], [5.217, 6.148, 1.728], [6.971, 2.558, 9.68], [4.028, 9.401, 8.743], [2.406, 8.014, 0.2], [2.584, 5.645, 6.353], [9.407, 2.277, 9.692], [3.007, 4.395, 5.4], [10.025, 3.836, 1.373], [8.351, 4.746, 9.672], [9.573, 7.925, 0.998], [0.361, 3.382, 3.801], [3.331, 1.162, 5.447], [10.002, 5.479, 9.062], [7.351, 6.666, 7.248], [5.114, 7.981, 2.538], [3.751, 2.141, 2.681], [9.976, 6.376, 0.593], [5.008, 6.012, 7.975], [10.159, 4.444, 5.138], [0.368, 9.246, 1.27], [6.739, 6.404, 0.918], [1.419, 9.349, 10.133], [3.363, 0.643, 1.297], [1.568, 2.674, 10.039], [7.293, 9.142, 9.118], [3.498, 4.252, 1.008], [6.684, 8.583, 3.307], [9.487, 7.214, 9.313], [4.012, 8.109, 10.015]], "N": [[2.475, 1.356, 2.23], [3.635, 3.774, 2.465], [1.987, 1.721, 8.996], [0.307, 10.161, 2.512], [9.654, 5.008, 0.364], [4.463, 5.243, 0.688], [8.296, 3.22, 9.219], [5.715, 3.147, 9.244], [2.571, 0.838, 6.507], [7.096, 5.023, 0.343], [2.465, 3.887, 0.032], [0.821, 4.034, 2.584], [9.225, 0.952, 9.109], [6.399, 3.561, 2.516], [0.882, 4.741, 8.391], [7.125, 1.317, 0.207], [8.639, 3.618, 1.984], [8.139, 1.075, 3.261], [0.242, 2.693, 0.384], [4.534, 1.439, 1.536], [0.322, 1.893, 3.651]], "Si": [[2.1, 7.324, 7.292], [5.777, 10.107, 8.087], [1.104, 4.185, 6.71], [5.701, 2.269, 7.698], [7.979, 2.784, 7.282], [5.517, 4.848, 9.544], [7.799, 2.864, 3.345], [5.777, 0.222, 4.685], [7.958, 7.452, 4.411], [9.292, 9.053, 6.6], [9.529, 1.048, 7.341], [1.368, 7.127, 1.629], [1.05, 8.717, 3.574], [3.479, 8.021, 3.709], [5.215, 4.681, 3.118], [0.557, 8.494, 8.503], [4.763, 8.112, 5.704], [8.179, 4.173, 5.39], [6.027, 0.716, 1.383], [7.963, 7.5, 1.986], [1.507, 1.984, 7.342], [0.774, 6.352, 4.989], [2.282, 4.608, 3.329], [4.746, 3.231, 5.725]]}}, "structure_relaxed_by_dft": {"cubic_cell_side_angstrom": 10.199, "positions_angstrom": {"B": [[4.27, 1.766, 4.378], [7.17, 5.99, 5.545], [5.636, 6.332, 6.254], [7.746, 7.568, 8.758], [2.155, 0.243, 8.99], [3.144, 9.608, 0.107], [7.372, 4.114, 1.591], [6.243, 8.882, 1.56], [9.854, 8.131, 4.902], [3.824, 7.383, 8.476], [9.557, 0.97, 3.225], [5.282, 7.634, 0.79], [1.231, 1.206, 2.71], [2.129, 6.548, 3.435], [4.294, 5.229, 6.434], [7.367, 8.554, 7.334], [6.83, 7.942, 0.116], [2.657, 9.865, 7.45], [6.233, 9.365, 6.265], [5.666, 4.943, 5.141], [8.417, 6.042, 8.462], [8.06, 0.37, 9.614], [7.193, 0.093, 3.599], [3.327, 5.693, 8.03], [2.286, 4.708, 9.063], [3.573, 8.535, 7.158], [5.195, 6.142, 1.703], [7.02, 2.558, 9.709], [4.006, 9.302, 8.679], [2.38, 8.04, 0.246], [2.594, 5.657, 6.381], [9.426, 2.271, 9.688], [3.018, 4.414, 5.424], [10.038, 3.798, 1.395], [8.387, 4.707, 9.698], [9.618, 7.945, 1.027], [0.37, 3.412, 3.839], [3.277, 1.159, 5.428], [10.027, 5.437, 9.103], [7.193, 6.612, 7.298], [5.024, 7.98, 2.427], [3.776, 2.167, 2.699], [9.974, 6.38, 0.562], [5.081, 5.95, 7.942], [0.001, 4.492, 5.164], [0.365, 9.293, 1.255], [6.754, 6.389, 0.898], [1.421, 9.36, 10.123], [3.398, 0.63, 1.312], [1.565, 2.652, 10.054], [7.307, 9.155, 9.129], [3.51, 4.222, 1.01], [6.84, 8.709, 3.2], [9.47, 7.184, 9.262], [3.988, 8.06, 10.021]], "N": [[2.508, 1.391, 2.195], [3.645, 3.792, 2.482], [1.944, 1.702, 8.974], [0.313, 0.004, 2.501], [9.66, 4.987, 0.386], [4.477, 5.204, 0.66], [8.315, 3.22, 9.223], [5.739, 3.101, 9.26], [2.531, 0.796, 6.482], [7.106, 5.006, 0.331], [2.498, 3.839, 0.026], [0.795, 4.063, 2.61], [9.242, 0.957, 9.076], [6.41, 3.613, 2.559], [0.907, 4.713, 8.426], [7.179, 1.311, 0.224], [8.639, 3.591, 1.993], [8.131, 1.152, 3.342], [0.243, 2.661, 0.41], [4.613, 1.405, 1.602], [0.344, 1.923, 3.656]], "Si": [[2.04, 7.329, 7.236], [5.766, 10.061, 8.102], [1.131, 4.213, 6.73], [5.729, 2.203, 7.728], [7.958, 2.784, 7.237], [5.531, 4.798, 9.537], [7.805, 2.949, 3.408], [5.679, 0.37, 4.858], [7.977, 7.477, 4.36], [9.272, 9.108, 6.566], [9.506, 1.076, 7.295], [1.368, 7.13, 1.657], [1.043, 8.768, 3.538], [3.435, 8.089, 3.649], [5.206, 4.727, 3.122], [0.508, 8.542, 8.453], [4.71, 8.077, 5.635], [8.237, 4.238, 5.424], [5.988, 0.588, 1.195], [7.992, 7.48, 1.968], [1.492, 1.974, 7.31], [0.723, 6.379, 4.919], [2.284, 4.601, 3.361], [4.814, 3.203, 5.767]]}}, "notes_on_the_results": {"known_limit": "A later test found that the cells of amorphous B₅₅Si₂₄N₂₁ at 2.446 g/cm³ (a packing of 91) have partly unmixed. On average, N is 39% of the atoms in a cell's richer half and 3% in the other, where a random mix would give about 28% and 14%. The means over the cells may therefore depend on their size, and needn't be a uniform film's. "}, "run_times": ["melt and quenches on learned NEPs in LAMMPS, and an anneal on PET-MAD-S 1.6, 6 runs (100 atoms): 4,373 to 6,270 s each on 4 vCPUs (AMD EPYC, Intel Xeon).", "r²SCAN+rVV10 relaxation in VASP, 6 runs (100 atoms): 474 to 744 s each on 16 vCPUs (AMD EPYC, Intel Xeon).", "r²SCAN response to a field in VASP (100 atoms): 1,481 s on 16 vCPUs (Intel Xeon).", "r²SCAN+rVV10 force constants in VASP (100 atoms): 449 s on 16 vCPUs (Intel Xeon).", "r²SCAN+rVV10 elastic constants in VASP, 6 runs (100 atoms): 659 to 1,401 s each on 16 vCPUs (AMD EPYC, Intel Xeon).", "HSE06 levels in VASP, 4 runs (100 atoms): 60 to 103 s each on 16 vCPUs (AMD EPYC).", "r²SCAN optical spectrum in VASP, 4 runs (100 atoms): 214 to 312 s each on 16 vCPUs (AMD EPYC).", "r²SCAN response to a field in VASP, with no result, 3 runs: 1,584 to 3,351 s each on 16 vCPUs (AMD EPYC, Intel Xeon)."]}